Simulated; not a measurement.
{"formula": "LaNi4Cu", "space_group": "Cmmm", "property": "plasma frequency and Fermi velocity", "method": {"name": "r²SCAN", "program": "The DFT code and BoltzTraP2 26.3.1", "known_error": "In our tests on 28 metals, its plasma frequencies missed the measured ones by 13% in the median and were mostly too high, most of all in the magnets Fe and FeSn, at 1.7 and 2.6 times the measured."}, "notes": ["BoltzTraP2 interpolated the bands from 981 irreducible k-points. The sums over the Fermi surface are at 300 K, without spin–orbit coupling. The plasma frequency is Drude's, unscreened. All electrons are taken to have one mean free path λ, which isn't calculated. Correlations that make electrons heavier are left out.", "These are the figures of the magnetic order that is given, and can change much with that order."], "caution": "The crystal's structure or ground state is in some doubt; see the notes after the results.", "values": {"plasma_frequency_eV": 3.62, "rms_fermi_velocity_1e5_m_per_s": 3.12, "resistivity_times_mean_free_path_1e-16_ohm_m2": 13.2, "lowest_plasma_frequency_eV": 3.01, "highest_plasma_frequency_eV": 4.11, "resistivity_times_mean_free_path_along_best_axis_1e-16_ohm_m2": 10.9, "resistivity_times_mean_free_path_along_worst_axis_1e-16_ohm_m2": 19.0, "spin_polarisation_of_current_percent": 12}, "structure": {"cell": {"a": 4.925, "b": 8.687, "c": 3.98}, "sites": [["La", "2a", 0, 0, 0], ["Ni", "4f", 0.25, 0.25, 0.5], ["Ni", "4i", 0, 0.3229, 0], ["Cu", "2c", 0.5, 0, 0.5]], "relaxed_in": "r²SCAN", "starting_structure": "a guess, made by putting other elements into another crystal's structure, and relaxing or resizing it with learned potentials"}, "ground_state": {"method": "r²SCAN", "program": "dft", "energy_above_hull_meV_per_atom": 11, "magnetic_order": "ferromagnetic", "kind_of_order_is_decided_in_this_method": false}, "notes_on_the_results": {"notes": ["The plasma frequency is 4.11 eV along c, 3.66 along a and 3.01 along b, with a root mean square of 3.62.", "The resistivity times λ is 10.9 × 10⁻¹⁶ Ω m² along c, 12.1 along a and 19.0 along b, with a harmonic mean of 13.2.", "The mean plasma frequency is 2.71 eV for the majority spin and 2.41 eV for the minority spin, which add in squares. In these sums the two spins have 0.26 and 0.47 states per eV and atom, with root-mean-square velocities of 3.92 and 2.58 × 10⁵ m/s. With one relaxation time, the current's spin polarisation is 12%, in favour of the majority spin.", "The remaining notes are on the crystal's structure and ground state.", "Another structure of this formula, one from the Materials Project in space group P-6m2, lies 9 meV per atom below the crystal.", "The magnetic order is undecided, since the lowest states are too close to rank with confidence. DFT often gives a metal weak moments that the real one lacks, so this one's may not be real."]}, "run_times": {"this_property": ["r²SCAN single point with band energies, 6 runs (6 atoms, 1,100 k-points, spin-polarised): from 19 s (bands at 150 k-points) to 23 s (bands at 320 k-points) on 16 vCPUs (AMD EPYC), summing to 2.1 min.", "BoltzTraP2, band interpolation and Boltzmann transport, 3 runs (6 atoms): from 9 s (14 bands, 150 irreducible k-points) to 15 s (15 bands, 981 irreducible k-points) on 4 vCPUs (AMD EPYC), summing to 35 s.", "Together these used 35 vCPU-minutes."]}}